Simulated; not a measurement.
{"subject": "SnO₂ with Ce on 4.17% of the Sn sites (1.1×10²¹ cm⁻³)", "series": ["Dopants on 4.17% of the Sn sites of SnO₂ (1.1×10²¹ cm⁻³)", "Ce on Sn in SnO₂"], "host": {"name": "SnO₂", "space_group": "P4_2/mnm", "conventional_vectors_ang": {"a": [4.759, 0.0, 0.0], "b": [0.0, 4.759, 0.0], "c": [0.0, 0.0, 3.201]}, "about": "Its lattice was relaxed beforehand in our DFT code, with r²SCAN.", "conduction_edge_at": "Γ", "valence_edge_at": "Γ"}, "cell": {"about": "One neutral dopant in a periodic cell with the undoped lattice, so the dopants form an ordered array, all of them substitutional, with no pairs, clusters or compensating defects. It doesn't show whether so much can be dissolved, or how much of it would be active in a real sample. In particular, one neutral dopant can't form a negative DX centre by taking another's electron.", "formula": "Sn23O48Ce", "nearest_dopants_apart_ang": 9.5, "vectors_ang": [[0.0, 9.519, 0.0], [-9.519, 0.0, 0.0], [4.759, 4.759, 9.603]]}, "structure": {"method": "r²SCAN in VASP 6.6.1 (our patched build), on a k-mesh of 3×3×3, through Γ, with our own optimiser. PBEsol first relaxed 6 starts with no symmetry in a cell of 72 atoms: the dopant on its site, with its neighbours moved out or in, with a bond broken in either of two ways, and shaken. r²SCAN then relaxed the lowest few there, each with the symmetry that it nearly had, and the best once more with no symmetry and a bond stretched. A form with less symmetry is taken only if it's lower by about 0.03 eV. In r²SCAN, a dopant whose valence differs from the replaced atom's began with a moment, and unless one is given lost it, or was lower without it. A hybrid's own relaxation, which wasn't run, might trap a carrier that this leaves free.", "site": "Sn site, beside 6 O", "point_group": "mmm", "keeps_the_site's_symmetry": true, "dopant's_move_ang": 0.0, "bonds_ang": ["O 2.179", "O 2.179", "O 2.216", "O 2.216", "O 2.216", "O 2.216"], "the_replaced_atom's_bonds_ang": ["O 2.058", "O 2.058", "O 2.067", "O 2.067", "O 2.067", "O 2.067"], "atoms_near_the_dopant_ang": ["Ce 0.000 0.000 0.000", "O 1.541 1.541 0.000", "O -1.541 -1.541 0.000", "O -0.960 0.960 1.751", "O -0.960 0.960 -1.751", "O 0.960 -0.960 1.751", "O 0.960 -0.960 -1.751", "Sn 0.000 0.000 -3.268", "Sn 0.000 0.000 3.268", "O -3.261 1.424 0.000", "O -1.424 3.261 0.000", "O 1.424 -3.261 0.000", "O 3.261 -1.424 0.000", "Sn -2.393 2.393 1.620", "Sn -2.393 2.393 -1.620", "Sn 2.393 -2.393 1.620", "Sn 2.393 -2.393 -1.620", "Sn 2.417 2.417 1.615", "Sn 2.417 2.417 -1.615", "Sn -2.417 -2.417 1.615", "Sn -2.417 -2.417 -1.615", "O 1.466 1.466 -3.201", "O -1.466 -1.466 3.201", "O -1.466 -1.466 -3.201", "O 1.466 1.466 3.201"]}, "lattice_strain": {"method": "r²SCAN in VASP 6.6.1 (our patched build): the doped cell's stress, less the undoped cell's and corrected for the plane waves' cutoff and the forces left on its atoms, over the host's stiffness. This is the strain that would free the cell, to first order, averaged over the dopant's orientations. It includes the free carriers' own effect. The bands below are at the undoped lattice, and the gap's further change is the undoped host's under this strain, in r²SCAN.", "known_error": "Against measured lattices, for 17 dopants in Si, Ge, diamond, GaAs, GaSb and two oxides, the median error in the strain over the dopants' density was 0.25 Å³, or 9%, with every sign right, which passed our check. In those oxides, Nb's in SrTiO₃ was 1% too large, and Sn's in In₂O₃ 37% too small. It has no layered host.", "mean_linear_strain_percent": 0.414, "by_axis_percent": {"across c": 0.364, "along c": 0.516}, "linear_strain_over_the_dopants'_density_ang3": 3.61, "gap's_further_change_eV": -0.148}, "bands": {"method": "Each method is a self-consistent run in VASP 6.6.1 (our patched build) on the structure above, with a Gaussian smearing of 0.08 eV and no spin–orbit coupling. Our own script unfolds its orbitals by projecting them on the host's Bloch states. A doped cell's band edge is where most of the weight of the host's edge state has gone, so the dopant's own states may lie in the gap beyond it. Where the dopant splits degenerate states, an edge or valley is the mean of those that fold onto one k-point of the cell. Changes are from the same cell with no dopant, and an edge's own shift is against the mean potential at the cores of the host's atoms beyond the dopant's neighbours. A share on an atom is that of the weight within all the atoms' spheres. Carriers count as free where over half of their orbital (or 35%, if that gives a whole number of them) lies on the host's few states nearest the edge, or nearly all on its nearest dozen, and the edge itself holds some. Two filled orbitals that share one such state evenly count as one. The plane waves reach 430 eV, with the PAW files Ce_GW, O_GW and Sn_d. The array folds host states near the conduction edge onto each other, and the dopant's self-consistent potential mixes them. The scattering potential is the root-mean-square matrix element between those that first become nearly level, about 1.50 eV from the edge and 0.65 Å⁻¹ apart, times the cell's volume. Where a second band is nearly level at the same wavevector, the mean includes the element with it too, which may be zero by symmetry. In the Born approximation the rate of scattering between them goes as its square. It isn't a mobility, and says nothing of scattering between other states. It's left out where the dopant mixes them strongly with further levels. Levels are from the doped cell's valence edge, and their ranges are over the k-points that were run. The dopant's own are the states with over a quarter of their weight on it, within the energies that were looked at.", "known_error": "For 11 isovalent dopants in tetrahedral hosts and In₂O₃, HSE06's change of gap, with the lattice free, always had the measured sign, and a median error of 0.02 eV, or 18% (15 to 34% in the meta-GGAs). It missed our check on the differences between one host's dopants. In our tests on F in ZnO and Al in Si, a cutoff of 620 eV with finer grids moved the meta-GGAs' change of gap, Fermi level and mass by at most 1%. For Al in 54 atoms of Si, a finer k-mesh moved HSE06's by 3%, 1% and under 1%. The array's shape matters. For 147 dopants in two shapes of cell, scaled to one concentration, r²SCAN's change of gap differed by a median of 0.012 eV (28% of it), and for one in ten by over 0.04 eV, or more than its own size.", "HSE06, a screened hybrid": {"k_mesh": "2×2×2, shifted off Γ", "spin": "It was run without spin.", "outcome": "It gives no free carriers.", "undoped_gap_eV": 2.828, "gap_change_eV": 0.255, "conduction_edge": {"shift_eV": 0.251, "weight_kept_percent": 90, "on_the_dopant_percent": 0.4}, "valence_edge": {"shift_eV": -0.005, "weight_kept_percent": 98, "on_the_dopant_percent": 0.0}, "gap_between_the_cell's_filled_and_empty_bands_at_the_k_points_run_eV": 3.083, "dopant's_own_levels": [{"shell": "f", "lies": "in the conduction band", "mean_eV": 4.39, "range_eV": [4.16, 4.68], "filled_percent": 0, "on_the_dopant_percent": 91}], "energies_looked_at_eV": [-1.2, 6.6]}, "r²SCAN, a meta-GGA": {"k_mesh": "4×4×4, shifted off Γ", "spin": "It was run without spin.", "outcome": "It gives no free carriers.", "undoped_gap_eV": 1.787, "gap_change_eV": 0.262, "conduction_edge": {"shift_eV": 0.252, "weight_kept_percent": 89, "on_the_dopant_percent": 0.4}, "valence_edge": {"shift_eV": -0.01, "weight_kept_percent": 98, "on_the_dopant_percent": 0.0}, "gap_between_the_cell's_filled_and_empty_bands_at_the_k_points_run_eV": 2.05, "dopant's_own_levels": [{"shell": "f", "lies": "in the conduction band", "mean_eV": 2.78, "range_eV": [2.37, 3.4], "filled_percent": 0, "on_the_dopant_percent": 92}], "energies_looked_at_eV": [-1.2, 5.5]}, "TASK, a meta-GGA made for band gaps": {"k_mesh": "4×4×4, shifted off Γ", "spin": "It was run without spin.", "outcome": "It gives no free carriers.", "undoped_gap_eV": 2.653, "gap_change_eV": 0.262, "conduction_edge": {"shift_eV": 0.251, "weight_kept_percent": 90, "on_the_dopant_percent": 0.3}, "valence_edge": {"shift_eV": -0.011, "weight_kept_percent": 98, "on_the_dopant_percent": 0.0}, "gap_between_the_cell's_filled_and_empty_bands_at_the_k_points_run_eV": 2.675, "conduction_band_at_the_level_that_one_electron_for_each_dopant_would_reach": {"slope_over_the_undoped_band's": 0.89, "with_only_the_seven_nearest_put_down_to_the_array": 0.88, "with_the_array's_own_slowing": 0.85, "weight_kept_percent": 78, "on_the_dopant_percent": 7.4, "mostly_in_its_shell": "f", "on_the_replaced_atom_when_undoped_percent": 2.3}, "scattering_potential_for_electrons_eV_ang3": 36.0, "impurity_bands_in_the_gap": [{"mean_eV": 2.67, "range_eV": [2.67, 2.67], "filled_percent": 0, "on_the_dopant_percent": 100, "on_its_neighbours_percent": 0, "can_hold_electrons": 2}], "dopant's_own_levels": [{"shell": "f", "lies": "in the conduction band", "mean_eV": 3.08, "range_eV": [2.67, 3.7], "filled_percent": 0, "on_the_dopant_percent": 94}], "energies_looked_at_eV": [-1.2, 6.4], "notes": ["The cell's own gap is narrower than that between these edges, since other states lie between them."]}, "LAK, a meta-GGA made for gaps and bonding": {"k_mesh": "4×4×4, shifted off Γ", "spin": "It was run without spin.", "outcome": "It gives no free carriers.", "undoped_gap_eV": 2.197, "gap_change_eV": 0.254, "conduction_edge": {"shift_eV": 0.245, "weight_kept_percent": 90, "on_the_dopant_percent": 0.3}, "valence_edge": {"shift_eV": -0.01, "weight_kept_percent": 98, "on_the_dopant_percent": 0.0}, "gap_between_the_cell's_filled_and_empty_bands_at_the_k_points_run_eV": 2.451, "scattering_potential_for_electrons_eV_ang3": 19.0, "dopant's_own_levels": [{"shell": "f", "lies": "in the conduction band", "mean_eV": 2.46, "range_eV": [2.46, 2.46], "filled_percent": 0, "on_the_dopant_percent": 100}, {"shell": "f", "lies": "in the conduction band", "mean_eV": 3.03, "range_eV": [2.77, 3.42], "filled_percent": 0, "on_the_dopant_percent": 91}], "energies_looked_at_eV": [-1.2, 6.0]}, "agreement": "The methods agree on the number of free carriers. At the undoped lattice the gap widens in HSE06, r²SCAN, TASK and LAK."}, "run_times": ["PBEsol relaxation of a doped cell in VASP, 7 runs (72 atoms): 318 to 2,886 s each on 8 vCPUs (AMD EPYC, Intel Xeon).", "r²SCAN relaxation of a doped cell in VASP, 3 runs (72 atoms): 692 to 2,573 s each on 32 vCPUs (AMD EPYC, Intel Xeon).", "r²SCAN stress of the doped cell in VASP (72 atoms): 1,807 s on 32 vCPUs (AMD EPYC).", "r²SCAN stress of the undoped cell in VASP (72 atoms): 1,057 s on 32 vCPUs (AMD EPYC).", "r²SCAN bands of the doped cell in VASP (72 atoms): 2,148 s on 32 vCPUs (AMD EPYC).", "r²SCAN bands of the undoped cell in VASP (72 atoms): 1,164 s on 32 vCPUs (AMD EPYC).", "TASK bands of the doped cell in VASP (72 atoms): 1,587 s on 32 vCPUs (AMD EPYC).", "TASK bands of the undoped cell in VASP (72 atoms): 666 s on 32 vCPUs (AMD EPYC).", "LAK bands of the doped cell in VASP (72 atoms): 837 s on 32 vCPUs (AMD EPYC).", "LAK bands of the undoped cell in VASP (72 atoms): 1,071 s on 32 vCPUs (Intel Xeon).", "HSE06 bands of the doped cell in VASP (72 atoms): 9,311 s on 32 vCPUs (AMD EPYC).", "HSE06 bands of the undoped cell in VASP (72 atoms): 6,934 s on 32 vCPUs (AMD EPYC)."]}